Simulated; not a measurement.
{"formula": "RhSe2", "space_group": "Pa-3", "property": "relaxed structure and ground state", "method": {"name": "MS2", "program": "VASP 6.6.1", "in_general": "The crystal is relaxed with density functional theory in VASP, a plane-wave PAW code, using MS2, a meta-GGA functional, with spin. DFT starts from a learned potential's guess (PET-MAD or PET-OMat) where that lies near the starting structure, and from the starting structure too where the guess goes far. A few collinear magnetic orders are tried wherever a moment survives, and the relaxation keeps the starting symmetry unless such an order lowers it. All this is at 0 K, for perfectly ordered crystals, without zero-point energy, spin–orbit coupling, a Hubbard U or long-range dispersion forces. VASP gives the energies, forces and stresses, and our own optimiser moves the atoms and the cell, with the stress corrected for the finite cutoff. In our tests, runs on one structure settled in states up to 0.17 eV per atom apart, and volumes were up to 8% too small."}, "values": {"volume_Å3_per_atom": 18.04, "density_g_per_cm3": 8.0, "formation_energy_eV_per_atom": -0.422, "band_gap_eV": 0.0, "magnetic_order": "none"}, "structure": {"cell": {"a": 6.004}, "sites": [["Rh", "4a", 0, 0, 0], ["Se", "8c", 0.3754, 0.3754, 0.3754]], "relaxed_in": "MS2", "starting_structure": "a calculated one from the Materials Project", "before_relaxation": {"space_group": "Pa-3", "cell": {"a": 6.05}, "sites": [["Rh", "4a", 0, 0, 0], ["Se", "8c", 0.3773, 0.3773, 0.3773]]}}, "notes_on_the_results": {"notes": ["Relaxed RhSe₂: space group Pa-3, 12 atoms in the primitive cell, 18.04 Å³ per atom, 8.00 g/cm³", "Neighbours: Rh has 6 Se at 2.49 Å [RhSe₆ octahedron, angles 85 to 95°]. Se has 3 Rh at 2.49 Å and 1 Se at 2.59 Å.", "Formation energy: −0.422 eV per atom, from fcc Rh (space group Fm-3m) and trigonal Se (space group P3_121).", "Magnetism: no moments. No lower state came from starting with parallel spins.", "Band gap (MS2): none, so it is a metal. The density of states at the Fermi level, averaged over about 0.1 eV, is 0.91 per eV per atom."]}, "run_times": {"this_calculation": ["VASP, MS2 single point, 4 runs (12 atoms): from 1.9 min (108 k-points, light settings) to 4.2 min (250 k-points) on 4 vCPUs (AMD EPYC), summing to 11 min.", "The learned potential PET-OMat, finite-difference Hessian to precondition DFT's relaxation (12 atoms): 8 s on 4 vCPUs (AMD EPYC).", "VASP, MS2 relaxation (12 atoms, 5×5×5 k-mesh, 3 steps): 2.5 min on 16 vCPUs (AMD EPYC).", "VASP, MS2 single point with band energies (12 atoms, 250 k-points, bands at 48 k-points): 4.7 min on 16 vCPUs (AMD EPYC).", "Together these used 2.7 vCPU-hours."]}}